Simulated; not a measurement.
{"formula": "BaMg4In8", "space_group": "I4/mmm", "property": "electron–phonon coupling and superconductivity", "method": {"name": "Harmonic phonons and their coupling to the electrons by linear response in r²SCAN, without spin–orbit coupling, and then the isotropic Eliashberg equations, with an assumed μ* of 0.13, the conventional value (arXiv:cond-mat/9604124), which we take at the phonons' root mean square energy", "program": "dft", "known_error": "In our tests on 39 superconductors it gave 0.3 to 5.5 times the measured transition temperature, and typically 1.3 times, on 20 its λ was typically 1.5 times the value inferred from experiment, and a few metals that hardly superconduct, or don't, got transitions of up to 12 K."}, "notes": ["The mesh of phonons stands for a supercell 13 Å wide. The electrons' smearing of 0.4 eV, with which the phonons were calculated, can hide a weak charge-density wave. For the sums over the Fermi surface, the phonons and their coupling were interpolated onto a much denser mesh.", "Our own script gets the gap at 0 K, which is Δ and not 2Δ, from the isotropic transition by Mitrović's fit, the coherence length from that gap, and the penetration depth from λ and the plasma energy, as means over directions for a crystal without defects."], "values": {"electron_phonon_coupling_lambda": 0.59, "lambda_by_the_element_that_moves": {"Ba": 0.05, "Mg": 0.08, "In": 0.46}, "three_lowest_branches_share_of_lambda_percent": 18, "most_strongly_coupled_share_of_the_zone_that_gives_half_of_lambda_percent": 48, "superconducting_temperature_K": 1.3, "superconducting_temperature_at_other_mu_star_K": {"0.10": 1.9, "0.16": 0.8}, "superconducting_temperature_anisotropic_K": 1.3, "superconducting_temperature_by_mcmillans_formula_K": 1.4, "superconducting_temperature_by_allen_and_dynes_formula_K": 1.5, "superconducting_gap_meV": 0.2, "gap_spread_percent": 32, "london_penetration_depth_nm": 42, "coherence_length_nm": 630, "sommerfeld_coefficient_with_phonon_enhancement_mJ_per_K2_per_mol_of_formula_units": 19, "states_of_both_spins_at_fermi_level_per_eV_per_atom": 0.38, "plasma_energy_eV": 5.9, "root_mean_square_fermi_speed_1e6_m_per_s": 0.95, "coupling_weighted_logarithmic_mean_phonon_energy_meV": 8.1, "coupling_weighted_root_mean_square_phonon_energy_meV": 11, "lambda_times_mean_square_phonon_energy_meV2": 74, "phonon_energy_below_which_half_of_lambda_lies_meV": 7.4, "highest_phonon_energy_meV": 34}, "structure": {"cell": {"a": 10.334, "c": 6.255}, "sites": [["Ba", "2a", 0, 0, 0], ["Mg", "8f", 0.25, 0.25, 0.25], ["In", "8i", 0.3489, 0, 0], ["In", "8j", 0.2771, 0.5, 0]], "relaxed_in": "r²SCAN", "starting_structure": "a calculated one from the Alexandria database"}, "ground_state": {"method": "r²SCAN", "program": "dft", "energy_above_hull_meV_per_atom": 37, "magnetic_order": "none"}, "notes_on_the_results": {"notes": ["The anisotropic transition temperature is from equations that let the gap vary over the Fermi surface, and follow the density of states away from the Fermi level. At a quarter of that temperature, the middle 90% of the states at the Fermi level have gaps of 0.17 to 0.23 meV, a spread of 32% of their mean.", "With an eighth of the points on the mesh for the Fermi surface, λ comes out within 1%, and the transition within 0.1 K. The full mesh's density of states is within 3% of the converged one. The phonons' own mesh wasn't refined."]}, "run_times": {"this_property": ["r²SCAN single point, 2 runs (13 atoms): 5 s (32 k-points) and 25 s (256 k-points) on 4 vCPUs.", "r²SCAN relaxation, 2 runs (13 atoms): 16 s (256 k-points, 5 steps) and 36 s (108 k-points, 6 steps) on 16 vCPUs (Intel Xeon).", "r²SCAN DFPT electron–phonon coupling with its ground state, Boltzmann resistivity and Eliashberg equations (13 atoms, 6×6×6 k-mesh, 2×2×2 q-mesh, 14×14×14 fine k- and q-mesh): 28 min on 60 vCPUs (Intel Xeon).", "Together these used 28 vCPU-hours."]}}